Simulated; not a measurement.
{"material": "amorphous SiO₂/largely crystalline HfO₂ with an oxide layer of 50% Ag and 50% Ge", "family": "dipole layers between amorphous silica and largely crystalline hafnia", "design": {"dopant": "Ag", "codopant": "Ge", "share": 50}, "added_cations_1e14_per_cm2": {"Ag": 3.63, "Ge": 3.63}, "method": "Learned potentials made this structure. NEP89 quenched the two films, and PET-MAD relaxed them, and then, with every mass set to 25 u, melted the middle of the stack at 5000 K, held it at 3200 K for 4.5 ps, cooled it to 1400 K in 9 ps and then to 100 K, and relaxed it. r²SCAN at 500 eV (PAW, Γ point, dipole correction) then relaxed it for up to 12 steps, towards 0.12 eV/Å. Atoms tagged 0 stayed where the potentials put them, and those tagged 2 moved as one body. The undoped stacks' and crystalline oxides' values were calculated beforehand in the DFT code, with the same PAW files. A threshold shift is the vacuum step of a blank, which is the same stack with a layer of HfO₂, less this stack's.", "check_against_measurements": "This method missed its check: for six elements, differences between mean shifts were 0.32 V off, where 0.25 was allowed and predicting no change gives 0.44. That supports a large change's direction, and not its size. The other quantities are unchecked. No measured shift was compared for Ag. No measured shift was compared for Ge.", "limits": "There is no silicon channel, gate metal or fixed charge, and the layer was put at the interface by hand. The potentials have no explicit long-range electrostatics. PET-MAD's energies favour large dipoles more than r²SCAN's do, so it probably exaggerates differences between layers. The slab's free faces can set its gap. The melt's height is fixed by an assumed volume for each oxide, which the added thickness mostly repeats.", "note": "This is one small glass. Its step scatters from glass to glass by 0.6 to 1.2 V, depending on the layer, so only the mean of many is a prediction. A state's shares are as the DFT code divides it among the atoms, and another division would give other shares.", "zero_of_the_shifts": "The blank only adds HfO₂ to HfO₂, which should shift nothing, yet its vacuum step lies 0.26 ± 0.05 V from that of the stack with no layer, for an unknown cause. So the zero of these shifts is unsure by about that much, and those from the blank were mostly more negative than the measured ones.", "threshold_shift_of_all_cells_V": {"mean": -0.768, "standard_error": 0.079, "cells": 123, "mean_from_the_stack_with_no_layer": -0.512}, "r2SCAN": {"vacuum_step_hafnia_less_silica_eV": -0.857, "slab_gap_eV": 2.263, "highest_filled_state_shares": {"Si": 0.0, "O": 0.52, "Hf": 0.02, "Ge": 0.01, "Ag": 0.45}, "lowest_empty_state_shares": {"Si": 0.01, "O": 0.35, "Hf": 0.03, "Ge": 0.02, "Ag": 0.59}, "threshold_shift_V": -0.67, "largest_force_left_eV_per_angstrom": 0.08, "dopants": {"Ag": {"effective_coordination_number": 2.95, "oxygen_bond_angstrom": 2.289, "share_of_its_oxygens_on_Si": 0.17, "share_of_its_oxygens_on_Hf": 0.83}, "Ge": {"effective_coordination_number": 3.95, "oxygen_bond_angstrom": 1.751, "share_of_its_oxygens_on_Si": 0.31, "share_of_its_oxygens_on_Hf": 0.62}}, "Si_O_Si_bridges": 42, "oxygens_on_one_Si": 12, "O_O_bonds": 0}, "structure_from_the_learned_potentials": {"cell_angstrom": [10.5, 10.5, 29.0], "elements": "Si Si O O Si O Si O Si Si O O O O O O Si O O Si O O Si O O O O O Si O O O O Si O O Si Si O O Si O Si Si O O Si Si O O O O O O Si O O O O O O O Si O O Si O Si Si O O Si O O O Hf Hf O Hf Hf O Hf Hf O O O O O O Hf O O O O O O O O O Hf Hf O O O Hf Hf O O O Hf O O O O Hf O Hf O O Hf Hf O Hf Hf Hf Hf O O O O O Hf O Hf O O O O O Hf O O O Hf O O Ge Ag O O O Ag Ag Ag Ge O O O O Ge Ge O", "tags": "101011110001111000100001101100000001100111100011101010011100011000010001112212221112122122111221222121121112122221211122121121211122221121211122111111111111111111", "positions_angstrom": [[2.444, 1.333, 16.689], [3.743, 7.962, 6.248], [0.216, 9.279, 12.994], [6.683, 7.696, 8.143], [9.064, 6.301, 12.087], [1.162, 7.785, 9.595], [6.338, 9.623, 12.239], [2.715, 5.629, 9.3], [7.82, 4.75, 7.301], [2.595, 2.684, 7.577], [5.491, 1.182, 6.414], [1.42, 0.196, 10.128], [4.912, 5.613, 12.579], [5.447, 0.111, 13.191], [6.081, 9.974, 10.644], [7.615, 5.301, 8.819], [2.109, 6.927, 8.557], [10.08, 1.79, 8.413], [5.969, 6.851, 10.467], [6.416, 6.373, 9.027], [4.412, 10.348, 8.376], [3.906, 3.559, 7.896], [4.159, 0.345, 6.84], [7.946, 9.611, 12.526], [5.915, 8.072, 12.681], [9.396, 4.462, 7.137], [4.277, 2.969, 12.897], [4.003, 0.956, 10.627], [6.806, 7.455, 6.531], [1.114, 6.364, 7.425], [6.284, 1.548, 8.91], [2.072, 2.208, 9.013], [2.573, 7.153, 5.396], [4.028, 4.717, 9.017], [5.128, 5.672, 8.364], [0.326, 2.506, 10.839], [10.066, 8.183, 9.72], [6.64, 1.864, 7.345], [7.368, 5.939, 6.275], [2.479, 4.75, 12.23], [0.472, 1.935, 12.339], [10.149, 5.102, 12.026], [9.488, 9.912, 12.143], [9.496, 8.738, 6.603], [3.752, 9.564, 5.948], [1.523, 3.654, 6.904], [2.66, 0.251, 11.207], [0.726, 1.596, 9.559], [4.41, 4.113, 10.477], [0.493, 5.216, 5.208], [5.983, 5.128, 15.24], [6.892, 3.44, 7.068], [0.542, 3.048, 13.5], [9.544, 8.254, 8.164], [1.056, 6.641, 5.833], [9.276, 7.114, 10.687], [9.694, 9.559, 10.544], [7.036, 2.265, 12.61], [3.296, 7.754, 7.812], [2.926, 1.389, 6.686], [8.011, 1.134, 6.948], [9.691, 0.992, 12.522], [4.036, 4.318, 12.048], [10.473, 7.84, 5.65], [5.292, 7.533, 5.915], [9.605, 1.288, 6.919], [10.063, 10.273, 6.538], [5.247, 0.471, 9.645], [0.107, 3.94, 6.2], [7.954, 8.522, 6.061], [10.096, 2.412, 5.811], [6.096, 6.582, 12.034], [2.443, 0.469, 15.299], [9.275, 0.144, 18.736], [1.934, 4.013, 21.975], [8.654, 0.512, 23.357], [1.966, 9.684, 13.828], [4.652, 7.517, 21.782], [3.407, 0.514, 23.367], [6.068, 2.263, 22.256], [0.945, 5.632, 14.544], [7.666, 0.676, 19.681], [0.648, 0.428, 19.031], [9.905, 4.016, 21.771], [8.232, 2.643, 19.596], [9.904, 0.515, 21.775], [4.703, 2.267, 23.733], [6.777, 3.796, 17.296], [4.653, 0.518, 21.779], [0.821, 5.764, 22.257], [3.716, 9.187, 19.654], [5.46, 2.168, 15.182], [5.834, 2.102, 20.169], [9.902, 7.515, 21.772], [1.933, 7.516, 21.977], [3.481, 5.32, 16.226], [9.951, 2.266, 23.731], [7.511, 9.265, 23.781], [7.511, 5.76, 23.786], [7.694, 6.928, 18.766], [6.068, 9.264, 22.259], [0.06, 8.423, 15.573], [6.074, 5.835, 20.096], [2.261, 2.264, 23.792], [0.771, 7.526, 19.323], [4.75, 3.756, 16.328], [4.478, 4.026, 18.356], [2.262, 9.264, 23.791], [5.906, 7.562, 18.178], [3.406, 7.514, 23.369], [7.183, 0.514, 21.965], [4.653, 4.021, 21.781], [1.933, 0.514, 21.979], [6.293, 9.542, 20.175], [0.82, 2.264, 22.26], [0.605, 2.185, 20.064], [9.882, 6.581, 15.313], [0.531, 5.664, 20.128], [9.952, 9.26, 23.731], [8.657, 7.51, 23.358], [6.428, 3.907, 19.364], [7.51, 2.261, 23.78], [4.702, 0.354, 19.427], [4.572, 7.453, 19.624], [0.82, 9.263, 22.26], [9.98, 3.915, 19.629], [7.183, 4.014, 21.966], [1.515, 9.065, 17.932], [2.668, 8.254, 15.11], [6.34, 0.606, 18.192], [7.18, 7.512, 21.973], [3.406, 4.014, 23.368], [9.952, 5.761, 23.728], [8.656, 4.011, 23.356], [2.911, 6.491, 19.091], [1.096, 6.584, 17.204], [4.703, 5.765, 23.743], [9.402, 7.815, 18.857], [2.26, 5.764, 23.788], [2.465, 4.945, 17.845], [0.877, 9.3, 20.22], [8.277, 5.054, 19.095], [4.705, 9.266, 23.737], [6.066, 5.762, 22.264], [8.139, 6.536, 16.722], [2.964, 9.44, 12.102], [7.434, 5.002, 16.157], [4.458, 6.907, 14.788], [8.973, 4.524, 15.422], [1.9, 1.102, 12.47], [7.511, 5.813, 12.199], [8.306, 3.09, 13.966], [7.334, 1.391, 16.303], [10.095, 2.788, 16.31], [0.982, 4.717, 13.092], [9.217, 7.014, 13.543], [0.675, 4.05, 18.024], [3.272, 0.862, 18.045], [0.878, 1.25, 17.184], [1.546, 8.171, 16.468], [5.597, 1.89, 13.44], [2.882, 2.876, 16.435]]}, "structure_after_r2SCAN": {"cell_angstrom": [10.5, 10.5, 29.0], "elements": "Si Si O O Si O Si O Si Si O O O O O O Si O O Si O O Si O O O O O Si O O O O Si O O Si Si O O Si O Si Si O O Si Si O O O O O O Si O O O O O O O Si O O Si O Si Si O O Si O O O Hf Hf O Hf Hf O Hf Hf O O O O O O Hf O O O O O O O O O Hf Hf O O O Hf Hf O O O Hf O O O O Hf O Hf O O Hf Hf O Hf Hf Hf Hf O O O O O Hf O Hf O O O O O Hf O O O Hf O O Ge Ag O O O Ag Ag Ag Ge O O O O Ge Ge O", "tags": "101011110001111000100001101100000001100111100011101010011100011000010001112212221112122122111221222121121112122221211122121121211122221121211122111111111111111111", "positions_angstrom": [[2.678, 1.356, 16.375], [3.743, 7.962, 6.248], [0.322, 9.212, 12.731], [6.683, 7.696, 8.143], [9.113, 6.328, 12.049], [1.173, 7.8, 9.585], [6.392, 9.586, 12.179], [2.717, 5.628, 9.299], [7.82, 4.75, 7.301], [2.595, 2.684, 7.577], [5.491, 1.182, 6.414], [1.465, 0.153, 10.045], [4.934, 5.586, 12.531], [5.536, 0.111, 13.118], [6.102, 9.928, 10.591], [7.615, 5.301, 8.819], [2.109, 6.927, 8.557], [10.08, 1.79, 8.413], [6.014, 6.844, 10.478], [6.416, 6.373, 9.027], [4.412, 10.348, 8.376], [3.906, 3.559, 7.896], [4.159, 0.345, 6.84], [8.001, 9.588, 12.452], [5.97, 8.066, 12.681], [9.396, 4.462, 7.137], [4.319, 2.975, 12.88], [4.039, 0.965, 10.614], [6.806, 7.455, 6.531], [1.114, 6.364, 7.425], [6.284, 1.548, 8.91], [2.072, 2.208, 9.013], [2.573, 7.153, 5.396], [4.028, 4.717, 9.017], [5.128, 5.672, 8.364], [0.312, 2.421, 10.832], [10.084, 8.223, 9.699], [6.64, 1.864, 7.345], [7.368, 5.939, 6.275], [2.507, 4.663, 12.031], [0.532, 1.868, 12.326], [10.161, 5.088, 11.942], [9.539, 9.902, 12.059], [9.496, 8.738, 6.603], [3.752, 9.564, 5.948], [1.523, 3.654, 6.904], [2.7, 0.197, 11.13], [0.736, 1.555, 9.536], [4.479, 4.076, 10.43], [0.493, 5.216, 5.208], [6.217, 5.256, 14.97], [6.892, 3.44, 7.068], [0.643, 3.038, 13.429], [9.544, 8.254, 8.164], [1.056, 6.641, 5.833], [9.297, 7.165, 10.67], [9.674, 9.639, 10.431], [7.05, 2.282, 12.332], [3.296, 7.754, 7.812], [2.926, 1.389, 6.686], [8.011, 1.134, 6.948], [9.749, 0.947, 12.6], [4.088, 4.302, 11.988], [10.473, 7.84, 5.65], [5.292, 7.533, 5.915], [9.605, 1.288, 6.919], [10.063, 10.273, 6.538], [5.269, 0.46, 9.634], [0.107, 3.94, 6.2], [7.954, 8.522, 6.061], [10.096, 2.412, 5.811], [6.118, 6.569, 12.052], [2.708, 0.44, 15.033], [9.583, 0.156, 18.356], [2.225, 3.986, 21.573], [8.945, 0.484, 22.955], [2.058, 9.548, 13.714], [4.944, 7.49, 21.38], [3.698, 0.487, 22.965], [6.359, 2.236, 21.855], [1.139, 5.649, 14.345], [7.96, 0.645, 19.274], [0.964, 0.428, 18.677], [10.196, 3.989, 21.369], [8.495, 2.633, 19.168], [10.195, 0.488, 21.373], [4.994, 2.24, 23.331], [7.05, 3.851, 16.96], [4.944, 0.49, 21.377], [1.112, 5.737, 21.855], [4.044, 9.166, 19.252], [5.713, 2.198, 15.008], [6.119, 2.076, 19.767], [10.193, 7.488, 21.37], [2.224, 7.489, 21.575], [3.659, 5.37, 15.938], [10.242, 2.239, 23.329], [7.802, 9.238, 23.379], [7.802, 5.732, 23.384], [7.904, 6.963, 18.476], [6.359, 9.237, 21.857], [0.635, 8.477, 15.133], [6.31, 5.856, 19.713], [2.552, 2.237, 23.39], [0.979, 7.511, 18.978], [4.99, 3.852, 16.0], [4.743, 4.047, 18.02], [2.553, 9.237, 23.39], [6.092, 7.482, 17.717], [3.697, 7.487, 22.967], [7.474, 0.486, 21.563], [4.944, 3.994, 21.379], [2.224, 0.487, 21.577], [6.639, 9.468, 19.761], [1.112, 2.236, 21.858], [0.901, 2.199, 19.676], [10.179, 6.661, 15.176], [0.832, 5.616, 19.726], [10.244, 9.233, 23.329], [8.948, 7.483, 22.956], [6.694, 3.905, 19.003], [7.801, 2.234, 23.378], [4.994, 0.346, 19.032], [4.784, 7.395, 19.237], [1.111, 9.236, 21.858], [10.216, 3.894, 19.233], [7.474, 3.987, 21.565], [1.816, 9.026, 17.625], [3.174, 8.234, 14.916], [6.618, 0.564, 17.792], [7.471, 7.485, 21.571], [3.697, 3.986, 22.966], [10.243, 5.734, 23.326], [8.947, 3.984, 22.954], [3.125, 6.496, 18.695], [1.272, 6.589, 16.883], [4.994, 5.738, 23.341], [9.62, 7.832, 18.49], [2.551, 5.737, 23.386], [2.647, 4.885, 17.503], [1.131, 9.285, 19.848], [8.523, 5.102, 18.812], [4.996, 9.239, 23.336], [6.357, 5.734, 21.862], [8.397, 6.567, 16.455], [3.032, 9.358, 11.958], [7.7, 5.055, 15.818], [5.213, 7.399, 15.558], [9.216, 4.586, 15.074], [1.95, 1.03, 12.399], [7.567, 5.845, 12.215], [8.372, 3.22, 13.584], [7.685, 1.45, 15.96], [10.276, 2.736, 15.894], [1.048, 4.694, 12.93], [9.366, 7.069, 13.469], [0.808, 4.051, 17.582], [3.46, 0.881, 17.77], [1.105, 1.263, 16.832], [2.012, 8.101, 16.203], [5.684, 1.884, 13.27], [3.116, 2.91, 16.167]]}, "run_times": ["melt and quench of 2 cells with the learned potential PET-MAD, 64 runs (162 atoms): 2,078 to 6,622 s each on 4 vCPUs (AMD EPYC, Intel Xeon).", "r²SCAN relaxation, 127 runs (162 atoms): 109 to 910 s each on 16 vCPUs (AMD EPYC, Intel Xeon).", "HSE06 single point, 3 runs (162 atoms): 580 to 706 s each on 16 vCPUs (AMD EPYC)."]}